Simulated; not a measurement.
{"formula": "Y2Ni3Si5", "space_group": "Ibam", "property": "Seebeck coefficient against doping and temperature", "of": {"carriers": "electrons"}, "method": {"name": "Boltzmann equation at a constant relaxation time, on r²SCAN's bands with spin–orbit coupling", "program": "The DFT code and BoltzTraP2 26.3.1", "known_error": "In our tests on six undoped semimetals at 300 K, it had the wrong sign in four, and missed the measured coefficients by 9 to 177 μV/K. In later tests with the DFT code on ScAs and WSi₂, whose bands overlap by over 1 eV, it had the right signs, and missed their small coefficients by up to 7 μV/K. Our only test on a doped crystal whose bands overlap by over 0.1 eV in r²SCAN was Cu₃SbSe₄, which is really a semiconductor, and there it missed measured coefficients by up to 340 μV/K."}, "notes": ["Each mass is that of one parabolic band with as many electrons and the same conductivity or Seebeck coefficient. Those are of the electrons alone, and count the undoped crystal's own among them.", "The values without an axis are for grains of all orientations side by side.", "While one sign of carrier conducts, the coefficient depends on how the relaxation time changes with energy, and not on its length. The second set of values has scattering in proportion to the density of states, which in doped crystals missed measurements by more, nearly always falling short, and sometimes had the wrong sign. Among undoped semimetals it had the measured sign in CoSi, NbP, NbAs, TaAs and ScAs, but on r²SCAN's bands not in Fe₂VAl.", "Doping only moves the Fermi level in the static crystal's bands, which is crude at 10²¹ per cm³. Phonon drag and polarons are left out, and whether the crystal can be so doped or so heated isn't calculated."], "caution": "Some of these results are doubtful; see the notes after them.", "structure": {"cell": {"a": 9.553, "b": 11.052, "c": 5.637}, "sites": [["Y", "8j", 0.2371, 0.3693, 0], ["Ni", "4a", 0, 0, 0.25], ["Ni", "8j", 0.1136, 0.6334, 0], ["Si", "4b", 0.5, 0, 0.25], ["Si", "8g", 0, 0.236, 0.25], ["Si", "8j", 0.1503, 0.108, 0]], "relaxed_in": "r²SCAN", "starting_structure": "a calculated one from the Materials Project"}, "values": {"seebeck_coefficient_microvolt_per_K": null}, "ground_state": {"method": "r²SCAN", "program": "dft", "energy_above_hull_meV_per_atom": 0, "magnetic_order": "none"}, "notes_on_the_results": {"notes": ["The interpolation misses further points by about 12 meV, which is more than our check allows. So the figures are only a guide, and aren't counted as this crystal's values.", "The undoped crystal's own electrons and holes change the coefficient by 10 μV/K or more up to 10²¹ per cm³ at 300 K, up to 10²¹ at 600 K and up to 10²¹ at 900 K, and the second set's often at heavier doping and lower temperature too. Those values, of which some even have their sign reversed, hang on the overlap, and on giving electrons and holes the same relaxation time.", "The bands have an overlap of 0.77 eV, against an overlap of 0.81 eV without spin–orbit coupling. A narrow gap or an overlap can change much with the method, and these results with it.", "Within 0.3 eV of their bottom, the conduction bands have minima at a point near k = (0, 0.26, 0.4) (4 valleys). Here k is in the reciprocal axes of the conventional cell. Valleys with a barrier of under 15 meV between them count as one.", "BoltzTraP2 interpolated the bands from 714 k-points that symmetry leaves distinct, and misses further points in and around the overlap by about 12 meV.", "If the real crystal has a gap, even HSE06 may leave it too narrow or closed, since the structure was relaxed without one, which can move the bonds that set it.", "The undoped values hang on the overlap, and the coefficient above all on the assumption that electrons and holes have the same relaxation time. At 300 K the two sets disagree even in its sign, so the bands alone don't settle it.", "No doping that was calculated gives the coefficient the carriers' own sign, so they have no power factor."]}, "run_times": {"this_property": ["r²SCAN+SOC single point with band energies, 6 runs (20 atoms, 192 k-points): from 41 s (bands at 31 k-points) to 1.8 min (bands at 189 k-points) on 16 vCPUs (AMD EPYC), summing to 7.8 min.", "BoltzTraP2, band interpolation and Boltzmann transport (20 atoms, 15 bands, 714 irreducible k-points): 20 s on 4 vCPUs (AMD EPYC).", "BoltzTraP2, band interpolation and search for valleys (20 atoms, 15 bands, 714 irreducible k-points): 15 s on 4 vCPUs (AMD EPYC).", "Together these used 2.1 vCPU-hours."]}}